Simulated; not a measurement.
{"formula": "YAg5Te4", "space_group": "Immm", "property": "relaxed structure and formation energy", "method": {"name": "r²SCAN+rVV10", "program": "dft", "known_error": "On compounds with a large volume per atom in our tests, it missed measured formation enthalpies by 0.06 eV per atom and volumes by 1.7% on average. Its competing phases and elements may have used any of our builds. Put on one zero, their energies agreed within 0.13 meV per atom in nine of ten, but about one magnetic run in fifty ended in another state."}, "notes": ["A learned potential took the relaxation's first steps, and DFT finished it. No distortion of lower symmetry was looked for, except any that an order of spins or orbitals brings, so the crystal may be unstable against one.", "The values with spin–orbit coupling rest on a further run, with no atom moved. All the others leave it out.", "The hull is built from a list of measured and predicted phases of these elements, in the same method. Most of those were relaxed by a learned potential and then loosely by DFT, which in a few left the potential's cell as it was.", "In our tests the cohesive energies of 22 transition metals missed by 0.4 eV per atom on average, and a compound carries its elements' errors in proportion.", "A label such as Ag1 counts that element's sites, in the structure's order.", "The formation energy is relative to fcc Ag, hcp Y (ferromagnetic in r²SCAN+rVV10, unlike the real metal; the moments lower that metal by about 40 meV per Y atom) and trigonal Te.", "Our list of phases has no other structure of this formula, so none was compared.", "r²SCAN+rVV10 puts Cu's and Ag's filled d levels too high, so such a compound's gap is typically 0.6 to 1.1 eV too narrow, and can close."], "caution": "Some of these results are doubtful; see the notes after them.", "structure": {"cell": {"a": 4.428, "b": 8.355, "c": 14.779}, "sites": [["Ag", "2a", 0, 0, 0], ["Ag", "8l", 0, 0.2164, 0.3124], ["Y", "2d", 0.5, 0, 0.5], ["Te", "4h", 0, 0.2666, 0.5], ["Te", "4j", 0.5, 0, 0.2886]], "relaxed_in": "r²SCAN+rVV10", "before_relaxation": {"source": "a calculated one from the Alexandria database", "space_group": "Immm", "cell": {"a": 4.501, "b": 8.364, "c": 15.083}, "sites": [["Ag", "2a", 0, 0, 0], ["Ag", "8l", 0, 0.2169, 0.3137], ["Y", "2d", 0.5, 0, 0.5], ["Te", "4h", 0, 0.2665, 0.5], ["Te", "4j", 0.5, 0, 0.291]]}}, "values": {"formation_energy_eV_per_atom": -0.392, "energy_above_hull_meV_per_atom": 90, "cohesive_energy_eV_per_atom": 3.41, "band_gap_eV": 0.32, "gap_is_direct": true, "least_direct_gap_eV": 0.32, "density_g_per_cm3": 6.92, "volume_Å3_per_atom": 27.34, "magnetic_order": "none", "formation_energy_with_spin_orbit_eV_per_atom": -0.384, "band_gap_with_spin_orbit_eV": 0.25, "least_direct_gap_with_spin_orbit_eV": 0.25, "dimensions_of_bonding": 3, "is_polar": false, "nearest_neighbours_Å": {"Ag–Te": 2.8, "Y–Te": 3.12}, "neighbours": {"Ag1": "4 Te at 2.95 Å [AgTe₄ square, angles 83 to 97°]", "Ag2": "4 Te (2 at 2.80 and 2 at 2.88 Å) and 2 Ag at 2.94 Å [AgTe₄ tetrahedron, angles 100 to 118°]", "Y": "6 Te (2 at 3.12 and 4 at 3.14 Å) [YTe₆ octahedron]", "Te1": "4 Ag (2 at 2.80 and 2 at 2.95 Å) and 2 Y at 3.14 Å", "Te2": "6 Ag (2 at 2.80 and 4 at 2.88 Å) and 1 Y at 3.12 Å"}, "shortest_distances_of_other_pairs_Å": {"Ag–Y": 3.98}, "lowest_mixture_of_other_formulas": [{"formula": "Ag2Te", "space_group": "P2_1/c", "share_of_atoms": 0.75, "formation_energy_eV_per_atom": -0.081, "structure_is_from": "the Materials Project"}, {"formula": "Y2Te3", "space_group": "Fddd", "share_of_atoms": 0.25, "formation_energy_eV_per_atom": -1.685, "structure_is_from": "the Materials Project"}], "energy_above_that_mixture_meV_per_atom": 90}, "notes_on_the_results": {"notes": ["With a gap as narrow as this crystal's, r²SCAN+rVV10 can put the wrong valley lowest, as it does in Ge.", "In a separate calculation of its elastic constants at 0 K, a strain lowered the structure's energy, so it came out mechanically unstable. These values are for it undistorted.", "Through its 4 Te, Ag1 shares edges with 2 Ag and 2 Y, and corners with 8 Ag (Ag–Te–Ag 96°) and 4 Y. Through its 4 Te, Ag2 shares edges with 3 Ag and 2 Y, and corners with 12 Ag (Ag–Te–Ag 96 to 166°) and 1 Y. Through its 6 Te, Y shares edges with 10 Ag and 2 Y, and corners with 8 Ag.", "No moments survive from a start with parallel spins.", "The band gap is direct, at Γ.", "Spin–orbit coupling changes the gap by at most a third, and on average narrows the direct gaps by under a third of the least one, so the bands are taken not to be inverted by it."]}, "run_times": {"relaxation_and_ground_state": ["The learned potential PET-MAD, first guess at the structure, which DFT may not use (10 atoms): 18 s on 4 vCPUs (AMD EPYC).", "r²SCAN+rVV10 single point, 6 runs (10 atoms): from 8 s (48 k-points, light settings) to 24 s (192 k-points) on 4 vCPUs (AMD EPYC), summing to 96 s.", "r²SCAN+rVV10 relaxation (10 atoms, 64 k-points, 5 steps): 13 s on 16 vCPUs (AMD EPYC).", "r²SCAN+rVV10 single point with band energies (10 atoms, 96 k-points, bands at 108 k-points): 15 s on 16 vCPUs (AMD EPYC).", "r²SCAN+rVV10 single point with band energies (10 atoms, 96 k-points, bands at 4 k-points): 12 s on 4 vCPUs (AMD EPYC).", "r²SCAN+rVV10+SOC single point with band energies, 2 runs (10 atoms, 48 k-points): 12 s (bands at 9 k-points) and 23 s (with a search for the band edges over many further k-points) on 16 vCPUs (AMD EPYC).", "Together these used 25 vCPU-minutes."]}}